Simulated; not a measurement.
{"formula": "Y2Pt5Zn5", "space_group": "Pmmm", "property": "orbital make-up of the electronic states", "method": {"name": "r²SCAN, with Löwdin's projections of the states", "program": "our DFT code", "known_error": "In our tests on 61 crystals, our DFT code and VASP agreed within 0.05 eV on a centre and 1 point on a share nine times in ten, but another choice of orbitals often changes a share by 10 to 60% of itself, and typically moves a centre by 0.1 eV, or by 0.3 for an early metal's d and 0.7 for a metal's p."}, "notes": ["Our DFT code projects the states on free atoms' orbitals, made orthogonal by Löwdin's method, and our own script averages over energy, so counts and shares are approximate.", "A shell's centre is the mean energy of the middle 80% of its filled states, over all its element's atoms, and its marks are the means around their 10% and 90% points. Its count includes its share of the bonds, so a formally empty shell has one too.", "In our tests against measurement (in arXiv:1505.05245 and arXiv:2007.11150), r²SCAN put the d states of Zn and Cd 1.6 to 3.2 eV too high.", "Energies are from the Fermi level, and states are counted down to −12 eV, or −17 for Y 4d and Zn 3d. A shell may have gaps between its marks, so its centre is a mean and needn't be a level. Weight in a distant band can pull a mark far out, and the centre too.", "Densities of states are of both spins, and are converged to about 5%, except beside narrow peaks and in dips. Those at the Fermi level are averaged over about 0.1 eV, so beside a steep edge they take in its tail.", "The d shell of Y is wide enough to take in part of the neighbours' states, so its weight in the filled states and at the Fermi level can be too high.", "These states are calculated without spin–orbit coupling, which would split Pt 5d."], "caution": "Some of these results are doubtful; see the notes after them.", "structure": {"cell": {"a": 4.307, "b": 5.206, "c": 9.179}, "sites": [["Y", "1a", 0, 0, 0], ["Y", "1g", 0, 0.5, 0.5], ["Pt", "1d", 0.5, 0, 0.5], ["Pt", "2q", 0, 0, 0.3201], ["Pt", "2r", 0, 0.5, 0.1671], ["Zn", "1f", 0.5, 0.5, 0], ["Zn", "4v", 0.5, 0.2486, 0.2491]], "relaxed_in": "r²SCAN", "starting_structure": "a calculated one from the Alexandria database"}, "values": {"filled_shells": {"Y 4d": {"electrons_per_atom": 2.1, "centre_eV": -2.89, "lower_mark_eV": -6.5, "upper_mark_eV": -0.3}, "Pt 5d": {"electrons_per_atom": 9.2, "centre_eV": -3.39, "lower_mark_eV": -5.5, "upper_mark_eV": -1.5}, "Zn 3d": {"electrons_per_atom": 10.0, "centre_eV": -7.55, "lower_mark_eV": -8.1, "upper_mark_eV": -6.8}}, "states_at_the_fermi_level_per_eV_per_atom": 0.4, "mean_states_per_eV_per_atom_in_ranges_from_the_fermi_level": {"−1.5 to 0 eV": 0.48, "−0.3 to 0 eV": 0.38, "0 to 0.3 eV": 0.43, "0 to 1.5 eV": 0.41}, "shares_at_the_fermi_level_percent": {"Y 4d": 35, "Pt 5d": 20, "Zn 3d": 1, "the rest": 44}, "states_at_the_fermi_level_per_eV_per_atom_of_its_element": {"Y 4d": 0.84, "Pt 5d": 0.19, "Zn 3d": 0.013}}, "ground_state": {"method": "r²SCAN", "program": "our DFT code", "energy_above_hull_meV_per_atom": 32, "magnetic_order": "none"}, "notes_on_the_results": {"notes": ["Within 1.5 eV of the Fermi level the density of states, per eV and atom and averaged over about 0.1 eV, is highest (1.07) at the lower end of that range. Within 1.5 eV of the Fermi level it is lowest (0.30) at the upper end of that range.", "The rest of the states lies in shells that aren't named, such as most elements' outer s, or in no orbital, as between the atoms. At the Fermi level it is so large that the named shells are a poor description. Most metals' empty p shells aren't projected on, so their neighbours' counts and shares take in part of that weight."]}, "run_times": {"this_property": ["Our DFT code, r²SCAN single point with density of states (12 atoms, 224 k-points, 1,365-point k-mesh for the density of states): 26 s on 16 vCPUs (AMD EPYC)."]}}